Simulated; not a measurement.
{"formula": "Pd4PtIn5", "space_group": "P4/mmm", "property": "plasma frequency and Fermi velocity", "method": {"name": "r²SCAN", "program": "The DFT code and BoltzTraP2 26.3.1", "known_error": "In our tests on 28 metals, its plasma frequencies missed the measured ones by 13% in the median and were mostly too high, most of all in the magnets Fe and FeSn, at 1.7 and 2.6 times the measured."}, "notes": ["BoltzTraP2 interpolated the bands from 1890 irreducible k-points. The sums over the Fermi surface are at 300 K, without spin–orbit coupling. The plasma frequency is Drude's, unscreened. All electrons are taken to have one mean free path λ, which isn't calculated. Correlations that make electrons heavier are left out."], "structure": {"cell": {"a": 3.275, "c": 16.304}, "sites": [["Pd", "2g", 0, 0, 0.2008], ["Pd", "2g", 0, 0, 0.4001], ["Pt", "1a", 0, 0, 0], ["In", "1d", 0.5, 0.5, 0.5], ["In", "2h", 0.5, 0.5, 0.1004], ["In", "2h", 0.5, 0.5, 0.3007]], "relaxed_in": "r²SCAN", "starting_structure": "a calculated one from the Alexandria database"}, "values": {"plasma_frequency_eV": 7.23, "rms_fermi_velocity_1e5_m_per_s": 10.7, "resistivity_times_mean_free_path_1e-16_ohm_m2": 10.2, "lowest_plasma_frequency_eV": 6.91, "highest_plasma_frequency_eV": 7.38, "resistivity_times_mean_free_path_along_best_axis_1e-16_ohm_m2": 9.73, "resistivity_times_mean_free_path_along_worst_axis_1e-16_ohm_m2": 11.5}, "ground_state": {"method": "r²SCAN", "program": "dft", "energy_above_hull_meV_per_atom": 43, "magnetic_order": "none"}, "notes_on_the_results": {"notes": ["The plasma frequency is 7.38 eV in the ab plane and 6.91 along c, with a root mean square of 7.23. On their own k-mesh, these sums have 0.31 states per eV and atom at the Fermi level.", "The resistivity times λ is 9.73 × 10⁻¹⁶ Ω m² in the ab plane and 11.5 along c, with a harmonic mean of 10.2."]}, "run_times": {"this_property": ["r²SCAN single point with band energies (10 atoms, 288 k-points, bands at 56 k-points): 20 s on 4 vCPUs (AMD EPYC).", "r²SCAN single point with band energies, 9 runs (10 atoms, 288 k-points): from 10 s (bands at 128 k-points) to 49 s (bands at 945 k-points) on 16 vCPUs (AMD EPYC), summing to 3.2 min.", "BoltzTraP2, band interpolation and Boltzmann transport, 5 runs (10 atoms, 6 bands): from 10 s (128 irreducible k-points) to 49 s (1,890 irreducible k-points) on 4 vCPUs (AMD EPYC), summing to 1.7 min.", "Together these used 60 vCPU-minutes."]}}